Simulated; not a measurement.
{"formula": "KZn4P3", "space_group": "R-3m", "property": "Seebeck coefficient against doping and temperature", "of": {"carriers": "holes"}, "method": {"name": "Boltzmann equation at a constant relaxation time, on HSE06's bands with spin–orbit coupling, as our own script fitted them to its levels and r²SCAN's", "program": "The DFT code and BoltzTraP2 26.3.1", "known_error": "In our tests on 16 doped crystals with gaps under 1 eV in r²SCAN, it missed 66 measured coefficients by 20 μV/K in the median, and nine in ten by under 70. Our checks add no k-points between the lines that a note describes, so a value can occasionally be off by several times what they show, above all where many bands cross near an edge, as in a supercell."}, "notes": ["Each mass is that of one parabolic band with as many holes and the same conductivity or Seebeck coefficient. Those are of the holes alone, and count the undoped crystal's own among them.", "While one sign of carrier conducts, the coefficient depends on how the relaxation time changes with energy, and not on its length. The second set of values has scattering in proportion to the density of states, which in doped crystals missed measurements by more, nearly always falling short, and sometimes had the wrong sign.", "The highest power factor is sought among the dopings of 10¹⁷ to 10²¹ per cm³ that give the coefficient the carriers' own sign, and leave the Fermi level within 0.5 eV of the gap.", "Doping only moves the Fermi level in the static crystal's bands, which is crude at 10²¹ per cm³. Phonon drag and polarons are left out, and whether the crystal can be so doped or so heated isn't calculated."], "caution": "Some of these results are doubtful; see the notes after them.", "values": {"net_doping_per_cm3": [1e+18, 1e+19, 1e+20, 1e+21], "seebeck_coefficient_microvolt_per_K": {"300 K": [493, 302, 135, 18], "600 K": [591, 394, 203, 45], "900 K": [603, 438, 242, 77]}, "seebeck_coefficient_with_scattering_by_density_of_states_microvolt_per_K": {"300 K": [375, 198, 95, -9], "600 K": [527, 334, 169, 1], "900 K": [575, 394, 208, 19]}, "seebeck_coefficient_by_axis_microvolt_per_K": {"a": {"300 K": [495, 305, 139, 17], "600 K": [594, 397, 206, 43], "900 K": [605, 439, 244, 73]}, "c": {"300 K": [null, null, 67, null], "600 K": [513, 315, 116, 211], "900 K": [536, 377, 192, 250]}}, "conductivity_over_relaxation_time_1e18_per_ohm_m_s": {"300 K": [0.05, 0.49, 4.7, 40], "600 K": [0.046, 0.46, 4.5, 39], "900 K": [0.046, 0.44, 4.4, 37]}, "conductivity_over_relaxation_time_by_axis_1e18_per_ohm_m_s": {"a": {"300 K": [0.07, 0.69, 6.7, 60], "600 K": [0.067, 0.67, 6.6, 57], "900 K": [0.067, 0.65, 6.4, 54]}, "c": {"300 K": [null, null, 0.62, null], "600 K": [0.0053, 0.052, 0.39, 1.3], "900 K": [0.0037, 0.035, 0.29, 2.3]}}, "undoped_seebeck_coefficient_microvolt_per_K": {"600 K": -367, "900 K": -271}, "undoped_seebeck_coefficient_with_scattering_by_density_of_states_microvolt_per_K": {"600 K": null, "900 K": null}, "undoped_seebeck_coefficient_by_axis_microvolt_per_K": {"a": {"600 K": -366, "900 K": -269}, "c": {"600 K": -383, "900 K": -356}}, "undoped_conductivity_over_relaxation_time_1e18_per_ohm_m_s": {"600 K": 0.00017, "900 K": 0.013}, "undoped_conductivity_over_relaxation_time_by_axis_1e18_per_ohm_m_s": {"a": {"600 K": 0.00024, "900 K": 0.019}, "c": {"600 K": 1.9e-05, "900 K": 0.0012}}, "undoped_carriers_of_each_sign_per_cm3": {"600 K": 1300000000000000.0, "900 K": 1e+17}, "fermi_level_below_the_valence_band_top_eV": {"300 K": [-0.07, -0.01, 0.08, 0.37], "600 K": [-0.21, -0.09, 0.05, 0.36], "900 K": [-0.37, -0.19, 0.0, 0.34]}, "conductivity_mass_in_electron_masses": {"300 K": [0.57, 0.58, 0.61, 0.71], "600 K": [0.61, 0.61, 0.62, 0.73], "900 K": [0.63, 0.63, 0.64, 0.76]}, "seebeck_mass_in_electron_masses": {"300 K": [0.99, 1.0, 1.1, 0.58], "600 K": [1.1, 1.1, 1.1, 0.76], "900 K": [1.0, 1.0, 0.99, 0.88]}, "highest_power_factor_over_relaxation_time_1e10_W_per_m_K2_s": {"300 K": 8.5, "600 K": 20, "900 K": 30}, "doping_at_that_power_factor_per_cm3": {"300 K": 1e+20, "600 K": 2e+20, "900 K": 3e+20}, "seebeck_coefficient_at_that_power_factor_microvolt_per_K": {"300 K": 130, "600 K": 158, "900 K": 164}, "gap_of_these_bands_eV": 1.17}, "structure": {"cell": {"a": 4.015, "c": 34.23}, "sites": [["K", "3a", 0, 0, 0], ["Zn", "6c", 0, 0, 0.1964], ["Zn", "6c", 0, 0, 0.4134], ["P", "3b", 0, 0, 0.5], ["P", "6c", 0, 0, 0.265]], "relaxed_in": "r²SCAN", "starting_structure": "a measured one from the Crystallography Open Database"}, "ground_state": {"method": "r²SCAN", "program": "dft", "energy_above_hull_meV_per_atom": 0, "magnetic_order": "none"}, "notes_on_the_results": {"notes": ["The bands are r²SCAN's, corrected by a fit to HSE06's own levels at 39 k-points. Near the edges the fit misses a point that is left out of it by about 6 meV, on average.", "The bands have a gap of 1.17 eV, against a gap of 0.72 eV in r²SCAN with spin–orbit coupling.", "Within 0.3 eV of their top, the valence bands have maxima at Γ (one valley) and at Γ (one valley, 0.04 eV lower).", "The sums count the calculated bands' states within 1.2 eV of the band edges, with BoltzTraP2's limit on the Fermi function's argument (fd._FD_XMAX) set to 60. For the second set, our script finds the mean squared velocity at each energy in bins of 0.005 meV, on up to eight randomly shifted k-meshes.", "BoltzTraP2 interpolated the bands from 950 k-points that symmetry leaves distinct, and misses further points near the edges by about 1 meV. The crystal's lattice planes lie up to 11.4 Å apart, so each k-point near a band edge was put on a line of 16 across the zone, at right angles to those planes. As a check, the sums were repeated with lines of half as many, and with a Fourier series that is smoother from one line to the next, each time with other random shifts. That changes the given tables of Seebeck coefficients and conductivities by 5% or less, with a coefficient's size taken as at least 86 μV/K and at most 500. Any that it changes by over 5%, or doesn't give, is null, as is an axis's coefficient wherever its conductivity is. So is any mass or power factor that rests on one, or itself changes by over 10%, or whose best doping isn't settled. The values along an axis are null wherever it conducts under 2% as well as the best, since the fit's errors of a few meV can exceed the bands' own dispersion along it.", "The undoped crystal's own electrons and holes change the coefficient by 10 μV/K or more up to 10¹⁸ per cm³ at 900 K, and the second set's often at heavier doping and lower temperature too. Those values hang on the gap, and on giving electrons and holes the same relaxation time.", "The undoped values hang on the gap, and the coefficient above all on the assumption that electrons and holes have the same relaxation time. At 600 K they hold only for a perfect crystal, since a real one's defects can outnumber so few carriers. At 300 K so few carriers cross the gap that they aren't given.", "The values without an axis are for grains of all orientations side by side. It can conduct under 5% as well along c as it does at best, so the coefficient there is of little use, and a few carriers of the other sign can set it.", "The remaining notes are on the crystal's structure and ground state.", "Learned potentials relaxed some other structures of this formula and put them higher, and DFT didn't calculate them, so one may still be lower.", "At its size, the gap in r²SCAN is typically 20 to 40% too narrow, by our tests, and can be under half the real one."]}, "run_times": {"this_property": ["r²SCAN+SOC single point with band energies, 3 runs (8 atoms, 98 k-points): from 10 s (bands at 42 k-points) to 26 s (bands at 178 k-points) on 16 vCPUs (AMD EPYC), summing to 53 s.", "r²SCAN+SOC single point with band energies (8 atoms, 98 k-points, bands at 8 k-points): 19 s on 4 vCPUs (Intel Xeon).", "Gaussian-process model of a hybrid's correction to the bands, 3 runs: 1 s each on 4 vCPUs (Intel Xeon), summing to 3 s.", "HSE06+SOC single point with band energies, 2 runs (8 atoms, 49 k-points, light settings): 63 s (bands at 13 k-points) and 75 s (bands at 18 k-points) on 16 vCPUs (AMD EPYC).", "r²SCAN+SOC single point with band energies, 4 runs (8 atoms, 98 k-points): from 31 s (bands at 166 k-points) to 1.7 min (bands at 167 k-points) on 16 vCPUs (Intel Xeon), summing to 4.4 min.", "BoltzTraP2, band interpolation and Boltzmann transport, 3 runs (8 atoms, 9 bands): from 17 s (486 irreducible k-points) to 28 s (950 irreducible k-points) on 4 vCPUs (AMD EPYC), summing to 70 s.", "BoltzTraP2, band interpolation and search for valleys (8 atoms, 9 bands, 291 irreducible k-points): 5 s on 4 vCPUs (AMD EPYC).", "Together these used 2.1 vCPU-hours."]}}